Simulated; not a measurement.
{"formula": "LiInSi2O6", "space_group": "C2/c", "property": "Seebeck coefficient against doping and temperature", "of": {"carriers": "electrons"}, "method": {"name": "Boltzmann equation at a constant relaxation time, on HSE06's bands with spin–orbit coupling, as our own script fitted them to its levels and r²SCAN's", "program": "The DFT code and BoltzTraP2 26.3.1", "known_error": "In our only tests with gaps over 1 eV in r²SCAN, on three oxides and TiCoSb, whose gaps reach 2.2 eV, it fell short of all 14 measured coefficients, typically by a third."}, "notes": ["BoltzTraP2 interpolated the bands from 205 k-points that symmetry leaves distinct, and misses further points near the edges by about 2 meV.", "Each mass is that of one parabolic band with as many electrons and the same conductivity or Seebeck coefficient.", "The values without an axis are for grains of all orientations side by side. In so low a symmetry the axes are the conductivity's principal ones, which are found anew at each doping and temperature.", "While one sign of carrier conducts, the coefficient depends on how the relaxation time changes with energy, and not on its length. The second set of values has scattering in proportion to the density of states, which in doped crystals missed measurements by more, nearly always falling short, and sometimes had the wrong sign.", "The highest power factor is sought among the dopings of 10¹⁷ to 10²¹ per cm³ that give the coefficient the carriers' own sign, and leave the Fermi level within 0.5 eV of the gap.", "Doping only moves the Fermi level in the static crystal's bands, which is crude at 10²¹ per cm³. Phonon drag and polarons are left out, and whether the crystal can be so doped or so heated isn't calculated.", "The remaining notes are on the crystal's structure and ground state.", "The gap in r²SCAN is typically 20 to 30% too narrow, by our tests."], "caution": "Some of these results are doubtful; see the notes after them.", "values": {"net_doping_per_cm3": [1e+18, 1e+19, 1e+20, 1e+21], "seebeck_coefficient_microvolt_per_K": {"300 K": [-395, -205, -65, null], "600 K": [-486, -290, -118, null], "900 K": [-539, -342, -160, null]}, "seebeck_coefficient_with_scattering_by_density_of_states_microvolt_per_K": {"300 K": [-346, -162, -41, null], "600 K": [-436, -243, -82, null], "900 K": [-488, -292, -116, null]}, "seebeck_coefficient_by_axis_microvolt_per_K": {"best conducting": {"300 K": [-395, -205, -65, null], "600 K": [-486, -290, -119, null], "900 K": [-539, -343, -160, null]}, "second": {"300 K": [-395, -205, -65, null], "600 K": [-486, -290, -118, null], "900 K": [-539, -342, -160, null]}, "third": {"300 K": [-395, -205, -64, null], "600 K": [-485, -290, -118, null], "900 K": [-539, -342, -159, null]}}, "conductivity_over_relaxation_time_1e18_per_ohm_m_s": {"300 K": [0.06, 0.59, 5.6, null], "600 K": [0.058, 0.57, 5.5, null], "900 K": [0.056, 0.56, 5.4, null]}, "conductivity_over_relaxation_time_by_axis_1e18_per_ohm_m_s": {"best conducting": {"300 K": [0.063, 0.63, 6.0, null], "600 K": [0.061, 0.61, 5.9, null], "900 K": [0.059, 0.59, 5.7, null]}, "second": {"300 K": [0.061, 0.61, 5.8, null], "600 K": [0.059, 0.59, 5.7, null], "900 K": [0.057, 0.57, 5.5, null]}, "third": {"300 K": [0.055, 0.54, 5.2, null], "600 K": [0.053, 0.53, 5.1, null], "900 K": [0.051, 0.51, 4.9, null]}}, "fermi_level_above_the_conduction_band_bottom_eV": {"300 K": [-0.05, 0.02, 0.16, null], "600 K": [-0.16, -0.04, 0.15, null], "900 K": [-0.29, -0.11, 0.12, null]}, "conductivity_mass_in_electron_masses": {"300 K": [0.47, 0.48, 0.5, null], "600 K": [0.49, 0.49, 0.51, null], "900 K": [0.5, 0.51, 0.52, null]}, "seebeck_mass_in_electron_masses": {"300 K": [0.46, 0.47, 0.47, null], "600 K": [0.47, 0.47, 0.48, null], "900 K": [0.47, 0.48, 0.48, null]}, "highest_power_factor_over_relaxation_time_1e10_W_per_m_K2_s": {"300 K": 2.8, "600 K": 7.8, "900 K": 14}, "doping_at_that_power_factor_per_cm3": {"300 K": 3e+19, "600 K": 8e+19, "900 K": 1e+20}, "seebeck_coefficient_at_that_power_factor_microvolt_per_K": {"300 K": -129, "600 K": -135, "900 K": -136}, "gap_of_these_bands_eV": 5.69}, "structure": {"cell": {"a": 9.813, "b": 9.103, "c": 5.392, "beta": 110.57}, "sites": [["Li", "4e", 0, 0.242, 0.25], ["In", "4e", 0, 0.8918, 0.25], ["Si", "8f", 0.1979, 0.4151, 0.7192], ["O", "8f", 0.1229, 0.083, 0.1641], ["O", "8f", 0.1267, 0.2569, 0.6304], ["O", "8f", 0.1466, 0.4805, 0.9554]], "relaxed_in": "r²SCAN", "starting_structure": "a measured one from the Crystallography Open Database"}, "ground_state": {"method": "r²SCAN", "program": "dft", "energy_above_hull_meV_per_atom": 0, "magnetic_order": "none"}, "notes_on_the_results": {"notes": ["The bands are r²SCAN's, corrected by a fit to HSE06's own levels at 38 k-points. Near the edges the fit misses a point that is left out of it by about 3 meV, on average.", "The bands have a gap of 5.69 eV, against a gap of 4.58 eV in r²SCAN with spin–orbit coupling.", "Within 0.3 eV of their bottom, the conduction bands have minima at Γ (one valley).", "A null Seebeck coefficient at one doping is where the Fermi level would lie over 0.5 eV beyond the gap, which wasn't calculated."]}, "run_times": {"this_property": ["r²SCAN+SOC single point with band energies, 5 runs (20 atoms, 45 k-points): from 11 s (bands at 8 k-points) to 32 s (bands at 114 k-points) on 16 vCPUs (AMD EPYC), summing to 1.7 min.", "Gaussian-process model of a hybrid's correction to the bands, 3 runs: 1 to 2 s each on 4 vCPUs (AMD EPYC), summing to 4 s.", "HSE06+SOC single point with band energies, 2 runs (20 atoms, 18 k-points, light settings): 80 s (bands at 18 k-points) and 88 s (bands at 12 k-points) on 16 vCPUs (AMD EPYC).", "BoltzTraP2, band interpolation and Boltzmann transport (20 atoms, 13 bands, 205 irreducible k-points): 4 s on 4 vCPUs (AMD EPYC).", "BoltzTraP2, band interpolation and search for valleys (20 atoms, 13 bands, 205 irreducible k-points): 3 s on 4 vCPUs (AMD EPYC).", "Together these used 72 vCPU-minutes."]}}